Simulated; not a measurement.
{"formula": "CeAgP4O12", "space_group": "P2_1/c", "property": "refractive index and optical absorption", "method": {"name": "r²SCAN+U by independent particles, moved to HSE06's gap, without excitons, local fields, phonons or spin–orbit coupling", "program": "dft", "known_error": "We have no test on magnets, and in our tests on 54 other crystals with direct gaps over 1.2 eV, it missed the refractive index measured below the gap by 3% on average."}, "notes": ["Spin–orbit coupling, which is left out, splits a partly filled f shell, and may change the gap and this spectrum markedly.", "The onsets share the error of HSE06's gap. We have no test on such magnets, and in our tests on 44 magnetic insulators of 3d metals HSE06 missed the measured gap by 0.7 eV on average.", "The remaining notes are on the crystal's structure and ground state.", "In our tests on UO₂, CeO₂ and CeF₃, the gap in r²SCAN+U was about 1 to 3 eV too narrow (against the measured gaps in Chen and Kaltsoyannis, J. Phys. Chem. C 126, 11426, 2022; Lukens et al., Chemical Science, 2023; and Itoh et al., Journal of Luminescence, 2009).", "r²SCAN+U can choose the wrong magnetic order, or give one to a crystal that really has none."], "caution": "Some of these results are doubtful; see the notes after them.", "structure": {"cell": {"a": 7.295, "b": 13.208, "c": 12.349, "beta": 125.54}, "sites": [["Ag", "4e", 0.0641, 0.2256, 0.0668], ["Ce", "4e", 0.4608, 0.2155, 0.9757], ["P", "4e", 0.0069, 0.5985, 0.2553], ["P", "4e", 0.1184, 0.6142, 0.7371], ["P", "4e", 0.3396, 0.627, 0.1947], ["P", "4e", 0.4298, 0.0882, 0.6977], ["O", "4e", 0.0788, 0.5144, 0.7926], ["O", "4e", 0.0881, 0.1426, 0.8957], ["O", "4e", 0.0964, 0.6213, 0.1667], ["O", "4e", 0.1913, 0.6033, 0.4007], ["O", "4e", 0.1953, 0.1642, 0.2949], ["O", "4e", 0.2153, 0.6901, 0.8458], ["O", "4e", 0.3015, 0.579, 0.7128], ["O", "4e", 0.323, 0.71, 0.1074], ["O", "4e", 0.347, 0.1595, 0.5843], ["O", "4e", 0.3521, 0.5227, 0.1335], ["O", "4e", 0.3623, 0.1066, 0.7891], ["O", "4e", 0.481, 0.1311, 0.1597]], "relaxed_in": "r²SCAN+U (U = 1 eV on Ce)", "starting_structure": "a calculated one from the Materials Project"}, "values": {"refractive_index_at_long_wavelengths": 1.62, "electronic_permittivity": 2.61, "refractive_index_at_589_nm": 1.63, "refractive_index_at_589_nm_by_polarisation": {"along b": 1.61, "along a": 1.62, "perpendicular to the ab plane": 1.64}, "birefringence_at_long_wavelengths": 0.033, "birefringence_at_589_nm": 0.035, "abbe_number": 83, "onset_of_direct_absorption_at_1_per_μm_eV": 6.33, "onset_above_band_gap_eV": 2.02, "onset_of_direct_absorption_at_10_per_μm_eV": 8.73, "direct_absorption_at_589_nm_per_μm": 0, "efficiency_of_an_ideal_solar_cell_0.5_μm_thick_by_direct_absorption_percent": 0.0}, "ground_state": {"method": "r²SCAN+U", "program": "dft", "energy_above_hull_meV_per_atom": 0, "magnetic_order": "ferromagnetic", "kind_of_order_is_decided_in_this_method": false}, "notes_on_the_results": {"notes": ["Every transition is moved up by 2.28 eV, which makes the least direct gap 4.31 eV, as in HSE06. That is also its band gap.", "The transition across r²SCAN+U's least direct gap, at Γ, is forbidden or nearly so: its Kane energy 2|p|²/m is under 0.01 eV. No transition at that point up to 3.0 eV higher has a mean Kane energy of 1 eV.", "Direct absorption that is under 1 per μm, but can still matter in a thick piece, begins at the least direct gap of 4.31 eV.", "Some polarisation reaches 1 per μm at 6.12 eV, and at 6.90 eV all of them do, a spread of 0.78 eV. The first polarisation lies at 25° from a and the last along b, 90° apart. In between, the strongest absorption falls back to 0.39 per μm, at 6.20 eV.", "The shift exceeds the gap that it corrects, so the strength of the absorption near the edge is uncertain. Where that absorption is strong, the index is uncertain too, even at long wavelengths. In a magnet one shift for all transitions is crude, and those within an ion's own shell, which colour many such crystals, are missing. r²SCAN+U misplaces the f levels of Ce, so the transitions from or to them are unreliable.", "The remaining notes are on the crystal's structure and ground state.", "The magnetic order is undecided, since the lowest states are too close to rank with confidence."]}, "run_times": {"this_property": ["HSE06 single point with band energies (72 atoms, 6 k-points, bands at 6 k-points, spin-polarised): 23 min on 32 vCPUs (AMD EPYC).", "r²SCAN+U single point with independent-particle optics (72 atoms, 40 k-points, 257 empty bands, k·p interpolation between the k-points, spin-polarised): 94 min on 32 vCPUs (Intel Xeon).", "r²SCAN+U single point with independent-particle optics (72 atoms, 40 k-points, 1 k-point for the optics, 148 empty bands, spin-polarised): 23 min on 16 vCPUs (Intel Xeon).", "Together these used 68 vCPU-hours."]}}